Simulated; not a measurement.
{"formula": "Ba2Ag2CoO2Se2", "space_group": "I4/mmm", "property": "vacancy", "of": {"defect": "Se vacancy", "charge": 0}, "method": {"name": "r²SCAN supercell, relaxed in a fixed cell", "program": "dft", "known_error": "In 25 pure metals the vacancy's energy was 0.3 eV from the measured one on average and up to 1.1 eV off, and five vacancies other than O's in compounds with a gap were 0.2 to 1.1 eV too low; no alloy or metallic compound was checked, and of magnetic compounds only two oxides, whose O vacancies were 0.3 and 0.9 eV too high."}, "notes": ["It is in an antiferromagnetic supercell of 72 atoms that repeats every 11.9 Å.", "In the compound the chemical potential of Se is at most its element's, and wherever it is lower, the vacancy costs less by as much.", "Only the neutral defect was calculated, though in a crystal with a gap a charged one may cost less.", "The remaining notes are on the crystal's structure and ground state.", "r²SCAN can choose the wrong magnetic order, or give one to a crystal that really has none."], "caution": "Some of these results are doubtful; see the notes after them.", "structure": {"cell": {"a": 4.202, "c": 20.323}, "sites": [["Ag", "4d", 0, 0.5, 0.25], ["Ba", "4e", 0, 0, 0.4134], ["Co", "2a", 0, 0, 0], ["O", "4c", 0, 0.5, 0], ["Se", "4e", 0, 0, 0.1616]], "relaxed_in": "r²SCAN", "starting_structure": "a measured one from the Crystallography Open Database"}, "values": {"formation_energy_with_its_atom_put_in_its_element_eV": 2.41, "the_same_with_no_atom_moved_eV": 2.84, "element_as": "trigonal Se (space group P3_121)", "change_of_net_moment_muB": 0.0}, "ground_state": {"method": "r²SCAN", "program": "dft", "energy_above_hull_meV_per_atom": 62, "magnetic_order": "antiferromagnetic"}, "notes_on_the_results": {"notes": ["Another defect let the crystal relax to a form that is 6 meV per atom lower, so the crystal is unstable at 0 K.", "Relaxing moves the nearest atoms: 4 Ag by 0.24 Å inwards; 1 Co by 0.02 Å outwards.", "The crystal's gap in r²SCAN is 1.21 eV, and the vacancy leaves no level deep in it, and no free electrons or holes. Its filled levels lie up to about 0.1 eV above the valence band, so any electrons that it frees lie there or lower.", "The vacancy is set against the supercell relaxed without it, which lies 0.08 eV under the undistorted crystal. A learned potential (PET-OMat) gave DFT its first guess, and found no other low minimum by pushing the atoms around this vacancy.", "The remaining notes are on the crystal's structure and ground state.", "Without a U, the gap in r²SCAN of a compound with moments on an open d shell can be several times too narrow."]}, "run_times": {"this_property": ["The learned potential PET-OMat, relaxations of a supercell with a vacancy (71 atoms, 1 defect position): 31 s on 16 vCPUs (Intel Xeon).", "r²SCAN relaxation in a fixed cell, 2 runs (6 k-points, spin-polarised): 5.6 min (72 atoms, 5 steps) and 8.3 min (71 atoms, 14 steps) on 16 vCPUs.", "r²SCAN single point, 2 runs (18 atoms, spin-polarised): 91 s (60 k-points) and 2.4 min (24 k-points) on 4 vCPUs (Intel Xeon).", "r²SCAN single point, 3 runs (spin-polarised): from 5.1 min (71 atoms, 6 k-points) to 11 min (72 atoms, 15 k-points) on 16 vCPUs, summing to 27 min.", "Together these used 11 vCPU-hours.", "Its runs, timed or not, include those on the perfect crystal, but not any shared ones behind its element's energy."]}}